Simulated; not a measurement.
{"formula": "SnGeO4", "space_group": "I4_1md", "property": "point defect", "of": {"defect": "Ge on Sn's site"}, "method": {"name": "HSE06 supercell at one k-point, with the atoms held where r²SCAN left them after a search in PBEsol, and corrected for its size", "program": "VASP 6.6.1, with our DFT code for the band gap and the permittivities, and pydefect 0.10.1 for the correction", "known_error": "This sort of defect wasn't checked systematically, but donors' levels deeper than 0.1 eV were 0.3 eV from measured ones on average, and anion vacancies' 0.5 eV; it binds localised holes less deeply than our study in r²SCAN, by up to 2 eV in the widest gaps."}, "notes": ["Charges from +2 to −2 were calculated, in a supercell of 96 atoms whose images lie 11.0 Å apart. There, at one mean-value k-point, away from Γ, VASP relaxed 16 defect structures with PBEsol, and then, with r²SCAN, the best at each charge that the defect held. A relaxation stops, often at its first step in the second functional, once it is predicted to gain under 4 meV more in the first or 8 meV in the second, and that gain is counted. One that runs out of steps may have up to 50 meV left. The size correction (after Kumagai and Oba) uses a static permittivity of 10.1 to 17.8 by axis.", "An electron that might trap itself beside it wasn't sought.", "The remaining notes are on the crystal's structure and ground state.", "The gap of an oxide of Zn, Cd, In or tetravalent Sn in r²SCAN is often half the real one."], "caution": "Some of these results are doubtful; see the notes after them.", "values": {"stable_charges": null, "transition_levels": null}, "structure": {"cell": {"a": 6.506, "c": 6.074}, "sites": [["Sn", "4a", 0, 0, 0], ["Ge", "4a", 0, 0, 0.497], ["O", "8b", 0, 0.1902, 0.2671], ["O", "8b", 0, 0.1944, 0.7327]], "relaxed_in": "r²SCAN", "starting_structure": "a calculated one from the Alexandria database"}, "ground_state": {"method": "r²SCAN", "program": "our DFT code", "energy_above_hull_meV_per_atom": 50, "magnetic_order": "none"}, "notes_on_the_results": {"notes": ["VASP then ran HSE06 on two of the defect's structures and on the perfect cell, with the atoms held. Those are the states that were stable in r²SCAN or might become so, and the hybrid hasn't tested any other charge. The valence-band top is the perfect cell's highest level, moved by r²SCAN's step from its k-point to the true top, and the gap of 3.1 eV is HSE06's by our DFT code. These values leave out spin–orbit coupling, which hardly changes the ground state's gap.", "Its levels in HSE06 aren't settled, since the study in r²SCAN, with self-interaction taken out, traps a hole on it, and the hybrid binds it less than that study does, and by under 0.6 eV if at all, on a structure from that study.", "Counting from the valence-band top, the study from r²SCAN's energies, in the same gap, has (+1/0) at 0.38 eV. That study's energy at a charge of +1 isn't plain r²SCAN's, whose self-interaction tends to spread a carrier. The trapped hole's energy is taken from its orbital, as calculated in the same structure without that carrier.", "These further numbers aren't settled. By HSE06's own states, at +1 and 0, (+1/0) lies 0.03 eV above the valence-band top."]}, "run_times": {"this_property": ["Our DFT code, r²SCAN single point (12 atoms, 4×4×4 k-mesh): 8 s on 4 vCPUs (AMD EPYC).", "Our DFT code, HSE06 single point (12 atoms, 4×4×4 k-mesh): 16 s on 16 vCPUs (AMD EPYC).", "Our DFT code, r²SCAN single point with band energies (12 atoms, 192 k-points, bands at 4 k-points): 11 s on 4 vCPUs (AMD EPYC).", "Our DFT code, r²SCAN DFPT Γ-point phonons, permittivity and Born charges with their ground state (12 atoms, 5×5×5 k-mesh, further k-points of its own for the field's response): 35 s on 16 vCPUs (AMD EPYC).", "pydefect, finite-size charge corrections, 20 runs: 2 to 4 s each on 4 vCPUs (Intel Xeon), summing to 44 s.", "Its runs, timed or not, include those on the perfect crystal, and the semilocal search for the defect's structures."]}}